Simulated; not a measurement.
{"formula": "Cs2HgSn3S8", "space_group": "P2_12_12_1", "property": "the band gap in LAK, TASK, mTASK or HLE17, semilocal stand-ins for a hybrid", "method": {"name": "a meta-GGA made for gaps, starting from the crystal as relaxed in r²SCAN+rVV10", "program": "VASP 6.6.1", "settings": {"functional": "TASK"}, "run_in": "TASK", "in_general": "Each meta-GGA is self-consistent on the ground state's structure and magnetic order, without spin–orbit coupling. Against measured gaps, our mean signed errors for s–p semiconductors and for insulators over 4.5 eV were: TASK +0.1 and −0.5 eV, mTASK +0.4 and +0.5, LAK −0.2 and −2.4, HLE17 −0.3 and −1.7, and r²SCAN −0.6 and −2.5. All were low for oxides with empty d shells, and TASK averaged −0.7 in oxides and fluorides. VASP gives the levels, and our own scripts find the band edges. Any check in GPAW calls Libxc through a wrapper of our own for LAK and HLE17, and makes some of its PAW files afresh."}, "values": {"band_gap_in_TASK_in_eV": 2.71, "excess_of_the_least_direct_gap_over_the_band_gap_in_TASK_in_eV": 0}, "structure": {"cell": {"a": 7.676, "b": 12.216, "c": 17.966}, "sites": [["Cs", "4a", 0.2353, 0.1836, 0.1594], ["Cs", "4a", 0.2468, 0.1297, 0.5515], ["Hg", "4a", 0.0262, 0.9956, 0.3488], ["Sn", "4a", 0.0147, 0.4787, 0.653], ["Sn", "4a", 0.2318, 0.4242, 0.9845], ["Sn", "4a", 0.2364, 0.4487, 0.322], ["S", "4a", 0.0059, 0.1013, 0.7385], ["S", "4a", 0.0018, 0.614, 0.5518], ["S", "4a", 0.0246, 0.8815, 0.2283], ["S", "4a", 0.0334, 0.8687, 0.4617], ["S", "4a", 0.2305, 0.8625, 0.8528], ["S", "4a", 0.2316, 0.6282, 0.1594], ["S", "4a", 0.2365, 0.6178, 0.9506], ["S", "4a", 0.2421, 0.6422, 0.3575]], "relaxed_in": "r²SCAN+rVV10", "starting_structure": "a measured one from the Crystallography Open Database"}, "notes_on_the_results": {"notes": ["Band gap in TASK, by VASP, on the structure that r²SCAN+rVV10 gave: 2.71 eV, direct, at Γ.", "Band gap in r²SCAN+rVV10 itself, by our DFT code in the ground state: 1.99 eV, direct, at Γ."]}, "run_times": {"this_calculation": ["VASP, TASK ground state and band-edge search (56 atoms, 8 k-points): 1.9 h on 16 vCPUs (AMD EPYC)."]}}